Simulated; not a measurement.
{"formula": "CrMnB3", "space_group": "Cmcm", "property": "electric field gradients and quadrupole couplings", "method": {"name": "r²SCAN", "program": "dft", "known_error": "In our tests on 74 crystals, none a known magnet or with a U, 83 quadrupole couplings lay typically 10% from the measured ones, but small ones can be far off, and in four salts with nearly degenerate d orbitals Fe's Mössbauer splittings were mostly 1.6 to 3 times too large."}, "notes": ["The gradients are for atoms at rest. Vzz is the tensor's principal value of largest size. A coupling is the size of eQVzz/h, for the isotope's tabulated quadrupole moment Q (Stone, IAEA, INDC(NDS)-0833, 2021). A site's number counts its element's sites in the structure's order.", "The gradients are those of the magnetic state, whose order, uneven filling of the orbitals or slight distortion can give a site a gradient or an asymmetry that the structure's symmetry forbids. Where it makes a site's atoms differ, the largest is given. An NQR line leaves out the hyperfine field of that order, which would split it.", "The remaining notes are on the crystal's structure and ground state.", "r²SCAN can give a metal moments that are too large, or that the real one lacks, and can choose the wrong order."], "caution": "Some of these results are doubtful; see the notes after them.", "values": {"sites": {"Cr": {"Vzz_1e21_V_per_m2": 2.29, "asymmetry": 0.36, "isotope": "53Cr", "quadrupole_coupling_size_MHz": 8.31, "highest_NQR_line_MHz": 4.24}, "Mn": {"Vzz_1e21_V_per_m2": -0.89, "asymmetry": 0.57, "isotope": "55Mn", "quadrupole_coupling_size_MHz": 7.08, "highest_NQR_line_MHz": 2.01}, "B1": {"Vzz_1e21_V_per_m2": -0.29, "asymmetry": 0.83, "Vzz_axis": "along b (towards a neighbouring B)", "isotope": "11B", "quadrupole_coupling_size_MHz": 0.283, "highest_NQR_line_MHz": 0.157}, "B2": {"Vzz_1e21_V_per_m2": 0.52, "asymmetry": 0.08, "Vzz_axis": "along a", "isotope": "11B", "quadrupole_coupling_size_MHz": 0.506, "highest_NQR_line_MHz": 0.253}, "B3": {"Vzz_1e21_V_per_m2": -0.3, "asymmetry": 0.84, "Vzz_axis": "along c", "isotope": "11B", "quadrupole_coupling_size_MHz": 0.29, "highest_NQR_line_MHz": 0.161}}}, "structure": {"cell": {"a": 3.05, "b": 17.763, "c": 2.958}, "sites": [["Cr", "4c", 0, 0.0718, 0.25], ["Mn", "4c", 0, 0.7957, 0.25], ["B", "4c", 0, 0.3805, 0.25], ["B", "4c", 0, 0.4759, 0.25], ["B", "4c", 0, 0.6725, 0.25]], "relaxed_in": "r²SCAN", "starting_structure": "a calculated one from the Open Quantum Materials Database"}, "ground_state": {"method": "r²SCAN", "program": "dft", "energy_above_hull_meV_per_atom": 0, "magnetic_order": "antiferromagnetic", "kind_of_order_is_decided_in_this_method": false}, "notes_on_the_results": {"notes": ["By Löwdin's projections, B1's p orbital along the axis of Vzz holds 0.89 electrons, and the two across it 0.90 each on average; B2's p orbital along the axis of Vzz holds 0.89 electrons, and the two across it 0.88 each on average; B3's p orbital along the axis of Vzz holds 0.88 electrons, and the two across it 0.93 each on average. These counts move charge from anions to cations, so they compare only between sites with like neighbours, and to about 0.03 electron. In our tests an imbalance of under 0.2 electron followed the gradient poorly.", "At Cr and Mn, a coarser mesh of k-points may change the gradient by up to a quarter, or by 0.04 × 10²¹ V/m² where it is small.", "Where the asymmetry is near 1, Vzz's sign and axis say little.", "The remaining notes are on the crystal's structure and ground state.", "The magnetic order is undecided, since the lowest states are too close to rank with confidence."]}, "run_times": {"this_property": ["r²SCAN single point with electric field gradients, 2 runs (20 atoms, spin-polarised): 55 s (528 k-points) and 1.7 min (1,188 k-points) on 16 vCPUs (AMD EPYC).", "r²SCAN single point (20 atoms, 528 k-points, spin-polarised): 54 s on 16 vCPUs (AMD EPYC).", "Together these used 56 vCPU-minutes."]}}